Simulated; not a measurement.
{"formula": "Rb2NpO4", "space_group": "I4/mmm", "property": "refractive index and optical absorption", "method": {"name": "r²SCAN by independent particles, moved to HSE06's gap, without excitons, local fields, phonons or spin–orbit coupling", "program": "dft", "known_error": "We have no test on magnets, and in our tests on 54 other crystals with direct gaps over 1.2 eV, it missed the refractive index measured below the gap by 3% on average."}, "notes": ["Spin–orbit coupling, which is left out, splits a partly filled f shell, and may change the gap and this spectrum markedly.", "The onsets share the error of HSE06's gap. We have no test on such magnets, and in our tests on four magnetic dioxides of actinides HSE06 missed the measured gap by 0.3 eV on average.", "The remaining notes are on the crystal's structure and ground state.", "A partly filled 5f shell has several states in r²SCAN, and a calculation can end in one that is up to 0.1 eV per atom above the lowest, with another gap and another ranking of the magnetic orders.", "The ground state's moments on neptunium are the spins alone, without the orbital moments that spin–orbit coupling brings. The real moments on neptunium, and their order, may be quite different, or they may vanish.", "r²SCAN puts the filled 5f levels of neptunium too high and the empty ones too low, so the real gap may be much wider than r²SCAN's, as it was by 1.5 to 2 eV in our tests of three dioxides.", "With spin–orbit coupling a gap in r²SCAN is usually too narrow, so it needn't be nearer the real one than the gap without.", "r²SCAN can choose the wrong magnetic order, or give one to a crystal that really has none."], "caution": "Some of these results are doubtful; see the notes after them.", "values": {"refractive_index_at_long_wavelengths": 1.89, "electronic_permittivity": 3.59, "refractive_index_at_589_nm": 1.94, "refractive_index_at_589_nm_by_polarisation": {"across c": 1.95, "along c": 1.93}, "birefringence_at_long_wavelengths": 0.001, "birefringence_at_589_nm": 0.026, "abbe_number": 24, "onset_of_direct_absorption_at_1_per_μm_eV": 4.31, "onset_above_band_gap_eV": 0.84, "onset_of_direct_absorption_at_10_per_μm_eV": 4.38, "direct_absorption_at_589_nm_per_μm": 0, "efficiency_of_an_ideal_solar_cell_0.5_μm_thick_by_direct_absorption_percent": 0.0}, "structure": {"cell": {"a": 4.333, "c": 13.879}, "sites": [["Rb", "4e", 0, 0, 0.3477], ["Np", "2a", 0, 0, 0], ["O", "4c", 0, 0.5, 0], ["O", "4e", 0, 0, 0.1373]], "relaxed_in": "r²SCAN", "starting_structure": "a calculated one from the Materials Project"}, "ground_state": {"method": "r²SCAN", "program": "dft", "energy_above_hull_meV_per_atom": 0, "magnetic_order": "antiferromagnetic"}, "notes_on_the_results": {"notes": ["Every transition is moved up by 1.80 eV, which makes the least direct gap 3.47 eV, as in HSE06. That is also its band gap.", "The transition across r²SCAN's least direct gap is forbidden or nearly so: its Kane energy 2|p|²/m is under 0.01 eV. The first transition at that point whose mean Kane energy is 1 eV or more lies 0.89 eV higher.", "Direct absorption that is under 1 per μm, but can still matter in a thick piece, begins at the least direct gap of 3.47 eV.", "Some polarisation reaches 1 per μm at 4.29 eV, and at 4.82 eV all of them do, a spread of 0.53 eV. By axis, it is first reached at 4.29 eV across c and 4.82 eV along c.", "Up to 10 eV, the mean ε₂, smoothed by 0.1 eV, has 5 peaks, of which the lowest in energy and the most prominent are 3.7 at 4.7 eV, 2.5 at 5.6 eV, 3.1 at 6.7 eV and 3.5 at 9.7 eV.", "The shift exceeds the gap that it corrects, so the strength of the absorption near the edge is uncertain. Where that absorption is strong, the index is uncertain too, even at long wavelengths. In a magnet one shift for all transitions is crude, and those within an ion's own shell, which colour many such crystals, are missing. With Np, spin–orbit coupling could lower the edge by anything from almost nothing to about 1.2 eV, and no value from this spectrum is corrected for that. If p, d or f levels of Np form a band edge, spin–orbit coupling mixes them, which can brighten a weak or forbidden transition, though not one that parity forbids, and can shrink the spread between polarisations. r²SCAN misplaces the f levels of Np, so the transitions from or to them are unreliable."]}, "run_times": {"this_property": ["HSE06 single point with band energies, 2 runs (14 atoms, 36 k-points, bands at 3 k-points, spin-polarised): 85 s to 3.5 min each on 16 vCPUs (AMD EPYC).", "PBEsol+U single point, 2 runs (14 atoms, 3×3×3 k-mesh, spin-polarised): 7 to 12 s each on 4 vCPUs.", "PBEsol+U search for the lowest filling of the orbitals (14 atoms, 3×3×3 k-mesh, spin-polarised, light settings): 13 s on 4 vCPUs (Intel Xeon 6975P-C).", "r²SCAN single point with independent-particle optics, 2 runs (14 atoms, 144 k-points, spin-polarised): 24 s (1 k-point for the optics, 47 empty bands) and 4.1 min (76 empty bands, k·p interpolation between the k-points) on 16 vCPUs (AMD EPYC).", "Together these used 2.5 vCPU-hours."]}}